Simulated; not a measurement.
{"formula": "Ca4In2O", "space_group": "I4_1/amd", "property": "Bader charges", "method": {"name": "r²SCAN, with Bader's analysis of the density", "program": "our DFT code", "known_error": "In our tests on over 100 crystals, our DFT code's and VASP's mean charges of an element differed by 0.01 e in the median, and by about 0.3 e at most, in perchlorates, where our DFT code's match a calculation with all the electrons."}, "notes": ["A Bader charge is not an oxidation state: in a salt it's usually smaller, and in an alloy it also counts how the atoms share the space.", "Our own script averages the atoms' charges, and gives any maximum of the density on a bond between two like atoms of a non-metal or metalloid to those atoms.", "Electrons between the atoms, as in an electride, count as an atom's unless the density has a maximum there."], "caution": "The crystal's structure or ground state is in some doubt; see the notes after the results.", "structure": {"origin_choice": 2, "cell": {"a": 4.921, "c": 27.595}, "sites": [["Ca", "8e", 0, 0.25, 0.1254], ["Ca", "8e", 0, 0.25, 0.7902], ["In", "8e", 0, 0.25, 0.2881], ["O", "4a", 0, 0.75, 0.125]], "relaxed_in": "r²SCAN", "starting_structure": "a calculated one, made by putting other elements into a structure from the Materials Project or the Crystallography Open Database and relaxing it with the learned potential PET-OMat"}, "values": {"mean_charges_e": {"Ca": 1.3, "In": -1.82, "O": -1.58}, "mean_basin_volumes_Å3": {"Ca": 15.2, "In": 44.9, "O": 16.6}}, "ground_state": {"method": "r²SCAN", "program": "our DFT code", "energy_above_hull_meV_per_atom": 24, "magnetic_order": "none"}, "notes_on_the_results": {"notes": ["The remaining notes are on the crystal's structure and ground state.", "The ground state's bands, in r²SCAN, touch or overlap only slightly, and that functional can close a real gap."]}, "run_times": {"this_property": ["Our DFT code, r²SCAN single point with Bader charges (14 atoms, 256 k-points): 38 s on 4 vCPUs (Intel Xeon)."]}}